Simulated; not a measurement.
{"formula": "LaCu2GaSn", "space_group": "P4/nmm", "property": "electric field gradients and quadrupole couplings", "method": {"name": "r²SCAN", "program": "dft", "known_error": "In our tests on 74 crystals, 83 quadrupole couplings of various elements lay typically 10% from the measured ones, and within 25% four times in five, though small ones can be far off."}, "notes": ["The gradients are for atoms at rest. Vzz is the tensor's principal value of largest size. A coupling is the size of eQVzz/h, for the isotope's tabulated quadrupole moment Q (Stone, IAEA, INDC(NDS)-0833, 2021). A site's number counts its element's sites in the structure's order.", "Spin–orbit coupling is left out, which can move the gradients at and beside Sn. In our tests it moved some heavy elements' by next to nothing, and Bi's in Bi₂Se₃ by over half."], "caution": "Some of these results are doubtful; see the notes after them.", "values": {"sites": {"La": {"Vzz_1e21_V_per_m2": 4.55, "asymmetry": 0.0, "isotope": "139La", "quadrupole_coupling_size_MHz": 22.7, "highest_NQR_line_MHz": 4.86}, "Cu1": {"Vzz_1e21_V_per_m2": -1.25, "asymmetry": 0.0, "Vzz_axis": "along c", "isotope": "63Cu", "quadrupole_coupling_size_MHz": 6.65, "highest_NQR_line_MHz": 3.33}, "Cu2": {"Vzz_1e21_V_per_m2": 0.32, "asymmetry": 0.0, "Vzz_axis": "along c (towards a neighbouring Sn)", "isotope": "63Cu", "quadrupole_coupling_size_MHz": 1.73, "highest_NQR_line_MHz": 0.864}, "Ga": {"Vzz_1e21_V_per_m2": -5.0, "asymmetry": 0.0, "isotope": "69Ga", "quadrupole_coupling_size_MHz": 20.7, "highest_NQR_line_MHz": 10.3}, "Sn": {"Vzz_1e21_V_per_m2": 5.02, "asymmetry": 0.0}}}, "structure": {"origin_choice": 2, "cell": {"a": 4.386, "c": 10.32}, "sites": [["La", "2c", 0.25, 0.25, 0.2575], ["Cu", "2a", 0.75, 0.25, 0], ["Cu", "2c", 0.25, 0.25, 0.614], ["Ga", "2b", 0.75, 0.25, 0.5], ["Sn", "2c", 0.25, 0.25, 0.8638]], "relaxed_in": "r²SCAN", "starting_structure": "a calculated one from the Open Quantum Materials Database"}, "ground_state": {"method": "r²SCAN", "program": "dft", "energy_above_hull_meV_per_atom": 0, "magnetic_order": "none"}, "notes_on_the_results": {"notes": ["At Cu2, a coarser mesh of k-points changes the gradient by 7%.", "By Löwdin's projections, Cu1's d orbitals hold 9.74 electrons, and dxy + dx²−y² − (dxz + dyz)/2 − dz² is +0.02, with z along the axis of Vzz; Cu2's d orbitals hold 9.68 electrons, and dxy + dx²−y² − (dxz + dyz)/2 − dz² is −0.01, with z along the axis of Vzz. These counts move charge from anions to cations, so they compare only between sites with like neighbours, and to about 0.03 electron. A positive imbalance makes Vzz more positive, but uneven p orbitals, which aren't counted, often outweigh it.", "At La, Ga and Sn, a coarser mesh of k-points may change the gradient by up to a quarter, or by 0.04 × 10²¹ V/m² where it is small."]}, "run_times": {"this_property": ["r²SCAN single point with electric field gradients, 2 runs (10 atoms): 12 s (968 k-points) and 21 s (1,960 k-points) on 16 vCPUs (AMD EPYC).", "r²SCAN single point (10 atoms, 432 k-points): 31 s on 4 vCPUs (AMD EPYC).", "Together these used 11 vCPU-minutes."]}}